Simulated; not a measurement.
{"formula": "VSi", "space_group": "P2_13", "property": "electric field gradients and quadrupole couplings", "method": {"name": "r²SCAN", "program": "dft", "known_error": "In our tests on 74 crystals, 83 quadrupole couplings of various elements lay typically 10% from the measured ones, and within 25% four times in five, though small ones can be far off."}, "notes": ["The gradients are for atoms at rest. Vzz is the tensor's principal value of largest size. A coupling is the size of eQVzz/h, for the isotope's tabulated quadrupole moment Q (Stone, IAEA, INDC(NDS)-0833, 2021)."], "caution": "Some of these results are doubtful; see the notes after them.", "structure": {"cell": {"a": 4.711}, "sites": [["V", "4a", 0.1115, 0.1115, 0.1115], ["Si", "4a", 0.4027, 0.4027, 0.4027]], "relaxed_in": "r²SCAN", "starting_structure": "a calculated one from the Open Quantum Materials Database"}, "values": {"sites": {"V": {"Vzz_1e21_V_per_m2": -0.31, "asymmetry": 0.0, "Vzz_axis": "along ⟨111⟩ (towards a neighbouring Si)", "isotope": "51V", "quadrupole_coupling_size_MHz": 0.395, "highest_NQR_line_MHz": 0.085}, "Si": {"Vzz_1e21_V_per_m2": -3.51, "asymmetry": 0.0}}}, "ground_state": {"method": "r²SCAN", "program": "dft", "energy_above_hull_meV_per_atom": 104, "magnetic_order": "none"}, "notes_on_the_results": {"notes": ["Among the atoms of V, Vzz lies along 4 different directions.", "By Löwdin's projections, V's d orbitals hold 4.08 electrons, and dxy + dx²−y² − (dxz + dyz)/2 − dz² is −0.01, with z along the axis of Vzz. These counts move charge from anions to cations, so they compare only between sites with like neighbours, and to about 0.03 electron. A positive imbalance makes Vzz more positive, but uneven p orbitals, which aren't counted, often outweigh it.", "At Si, a coarser mesh of k-points may change the gradient by up to a quarter, or by 0.04 × 10²¹ V/m² where it is small."]}, "run_times": {"this_property": ["r²SCAN single point with electric field gradients (8 atoms, 4,000 k-points): 10 s on 16 vCPUs (AMD EPYC).", "r²SCAN single point with electric field gradients (8 atoms, 2,000 k-points): 25 s on 4 vCPUs (AMD EPYC).", "r²SCAN single point (8 atoms, 864 k-points): 13 s on 4 vCPUs (AMD EPYC).", "Together these used 5.2 vCPU-minutes."]}}